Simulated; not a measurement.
{"subject": "Segregation of Ni in place of Al to the coincidence interface of Al-terminated θ-CuAl2(001) with O-terminated α-quartz SiO2(0001)", "series": ["Guests in place of Al at the coincidence interface of Al-terminated θ-CuAl2(001) with O-terminated α-quartz SiO2(0001), in which the guest changes", "Ni in place of Al at the interfaces of CuAl2 (θ phase), in which the other material or the faces that meet changes"], "method": "Plane-wave PAW r²SCAN, at a cutoff of 540 eV, with no spin–orbit coupling, zero-point energy or entropy. The periodic cell has 175 sites and one guest for every 1.08 nm² of the interface, 8.5 Å from its images. Its size is fixed, and its second interface, whose atoms are held, is 12.2 Å away across the CuAl2. The learned potential PET-MAD proposed forms at the interface from 102 starts. r²SCAN relaxed 8 of those forms, mostly the likeliest to be lowest. The perfect crystal, in a cell of 96 sites, was searched likewise. Throughout, the perfect crystal included, the guest replaces one Al atom. It may prefer another sort of site, which isn't compared here. A guest beside a vacancy wasn't tried, and a large one may lie lower there. Nor was it tried on the sites of the SiO2 or inside that, where it may lie lower. Relaxations ran to 0.015 eV/Å, looser than the program's default, on 4 k-points with a Gaussian smearing of 0.25 eV. Each energy is a single point on 22 k-points, at a smearing of 0.15 eV, with a search for lower electronic states, extrapolated to no smearing. In those the program solves a few k-points and interpolates to the rest, which isn't its default, and the search's trials take a coarser mesh. The other cells' meshes are about as dense. The other methods are such single points on r²SCAN's lowest structures, scaled to their own volume of CuAl2: PBEsol (510 eV, lengths × 1.0011) and RPBE (510 eV, lengths × 1.0199). Neighbours are an element's atoms up to 1.25 times as far as its nearest. A Bader charge is left out where the program warned that the basins are ill-defined. A segregation energy is a form's energy less that of the guest's lowest form in the perfect crystal, so a negative one means that the interface binds it. Whether the guest would dissolve or precipitate isn't tested.", "known_errors": "In our tests on 6 cases at interfaces, twice the area moved the lowest segregation energy by 0.04 eV on average (8% of the mean size, and at most 0.11 eV), and the change in the work of separation by 0.07 eV on average (8% of the mean size, and at most 0.18 eV). Harder searches on other potentials found a form over 0.05 eV lower, in the bulk or at the interface, in none of 20 random cases, and on the faces in 4 of 20. None of those tests had a compound wire or SiO2. ", "lab_check": "Too few measurements could be compared to pass or fail our segregation energies at interfaces. Against the only one, a loosely measured enthalpy at Al's interface with Al₂O₃, r²SCAN bound the guest too weakly, by 57% of the measured size.", "clean_interface": {"method": "r²SCAN", "surface_cells_of_wire_and_partner": [3, 5], "angle_between_their_shortest_lattice_vectors_deg": 15.0, "wire_strain_percent": 0, "partner_principal_strains_percent": [3.5, -0.4], "wire_thickness_A": 12.2, "partner_thickness_A": 10.4, "wire_atoms_in_a_full_layer": 18, "wire_atoms_added_at_the_interface": 0, "wires_outer_layers": [{"atoms": 18, "spacing_from_the_partners_first_layer_A": 1.9}], "pairs_across_the_interface": {"Al-O": {"shortest_A": 1.76, "within_2.24_A": {"pairs_per_nm2": 16.7, "mean_A": 1.89}}, "Al-Si": {"shortest_A": 2.87}, "Cu-O": {"shortest_A": 3.07}, "Cu-Si": {"shortest_A": 4.09}}, "work_of_separation_J_m2": 5.77, "work_of_adhesion_against_a_perfect_face_J_m2": 5.77, "work_of_parting_one_layer_within_the_wire_J_m2": 2.42, "bonds_that_the_partners_bare_face_formed_A": {"O-O": [1.45, 1.6, 1.61, 1.61]}, "partner": "Every layer of it has distorted, by 0.38 to 1.07 Å.", "found_by": "learned potentials' searches over translations and the number of the wire's formula units, with the lowest forms relaxed in r²SCAN. The orientation and termination were chosen, and the interface was kept sharp."}, "doubts": ["Some of these results are doubtful; see the notes after them."], "in_the_perfect_crystal": [{"form": "in place of Al", "r²SCAN": {"site_without_the_guest": {"neighbours": "4 Cu at a mean 2.56 Å and 11 Al at a mean 3.04 Å", "Voronoi_volume_A3": 15.6}, "guest_to_neighbours_A": {"Al": [2.5, 2.65, 2.66, 3.01, 3.02, 3.02, 3.02], "Cu": [2.59, 2.59, 2.6, 2.6]}, "guest_Voronoi_volume_A3": 14.6, "largest_move_of_the_host_A": 0.21, "guest_Bader_charge_e": -0.67}}], "at_the_interface": [{"form": "off its site, 1.7 Å from the plane, with one Al site left empty 2.9 Å away", "such_places_per_nm2": 0.93, "r²SCAN": {"site_without_the_guest": {"neighbours": "1 O at a mean 1.90 Å, 1 Cu at a mean 2.38 Å and 4 Al at a mean 2.74 Å", "Voronoi_volume_A3": 16.5}, "guest_off_that_site_A": 2.93, "guest_to_neighbours_A": {"Al": [2.3, 2.34, 2.35, 2.35, 2.37, 2.54], "Cu": [2.65, 3.1, 3.2]}, "guest_Voronoi_volume_A3": 13.6, "largest_move_of_the_host_A": 0.97, "segregation_energy_eV": -0.98}}, {"form": "in place of Al, 1.8 Å from the plane", "such_places_per_nm2": 0.93, "r²SCAN": {"site_without_the_guest": {"neighbours": "1 O at a mean 1.98 Å, 2 Cu at a mean 2.50 Å and 7 Al at a mean 2.93 Å", "Voronoi_volume_A3": 15.7}, "guest_off_that_site_A": 1.09, "guest_to_neighbours_A": {"Al": [2.34, 2.38, 2.4, 2.43, 2.43, 2.46], "Cu": [2.5, 2.58]}, "guest_Voronoi_volume_A3": 14.1, "largest_move_of_the_host_A": 0.62, "guest_Bader_charge_e": -2.74, "segregation_energy_eV": -0.83}}, {"form": "in place of Al, 1.7 Å from the plane", "such_places_per_nm2": 0.93, "r²SCAN": {"site_without_the_guest": {"neighbours": "1 O at a mean 2.00 Å, 2 Cu at a mean 2.52 Å and 6 Al at a mean 2.96 Å", "Voronoi_volume_A3": 17.3}, "guest_off_that_site_A": 1.07, "guest_to_neighbours_A": {"Al": [2.38, 2.4, 2.42, 2.42, 2.48], "Cu": [2.47, 2.49]}, "guest_Voronoi_volume_A3": 15.8, "largest_move_of_the_host_A": 0.76, "guest_Bader_charge_e": -2.04, "segregation_energy_eV": -0.79}}, {"form": "in place of Al, 1.2 Å from the plane (the tightest site)", "such_places_per_nm2": 0.93, "r²SCAN": {"site_without_the_guest": {"neighbours": "1 O at a mean 1.93 Å, 2 Cu at a mean 2.55 Å and 7 Al at a mean 2.74 Å", "Voronoi_volume_A3": 13.5}, "guest_off_that_site_A": 0.52, "guest_to_neighbours_A": {"Al": [2.38, 2.41, 2.41, 2.46, 2.51, 2.58, 2.91], "Cu": [2.53, 2.74], "O": [2.89, 3.22]}, "guest_Voronoi_volume_A3": 13.2, "largest_move_of_the_host_A": 0.53, "segregation_energy_eV": -0.77}}, {"form": "off its site, 1.9 Å from the plane, with one Al site left empty 2.7 Å away", "such_places_per_nm2": 0.93, "r²SCAN": {"site_without_the_guest": {"neighbours": "1 O at a mean 1.89 Å and 2 Cu at a mean 2.38 Å", "Voronoi_volume_A3": 17.2}, "guest_off_that_site_A": 2.7, "guest_to_neighbours_A": {"Al": [2.33, 2.34, 2.36, 2.47, 2.5, 2.56], "Cu": [2.54, 2.59], "O": [3.06, 3.55]}, "guest_Voronoi_volume_A3": 14.1, "largest_move_of_the_host_A": 0.66, "segregation_energy_eV": -0.53}}, {"form": "in place of Al, 3.0 Å from the plane", "such_places_per_nm2": 0.93, "r²SCAN": {"site_without_the_guest": {"neighbours": "4 Cu at a mean 2.58 Å and 9 Al at a mean 3.06 Å", "Voronoi_volume_A3": 16.9}, "guest_off_that_site_A": 1.25, "guest_to_neighbours_A": {"Al": [2.32, 2.38, 2.43, 2.55], "Cu": [2.49, 2.5, 2.59, 2.6]}, "guest_Voronoi_volume_A3": 15.1, "largest_move_of_the_host_A": 0.55, "segregation_energy_eV": -0.34}}, {"form": "in place of Al, 4.0 Å from the plane (the roomiest site)", "such_places_per_nm2": 0.93, "r²SCAN": {"site_without_the_guest": {"neighbours": "4 Cu at a mean 2.59 Å and 8 Al at a mean 3.07 Å", "Voronoi_volume_A3": 17.8}, "guest_off_that_site_A": 0.78, "guest_to_neighbours_A": {"Al": [2.43, 2.48, 2.49, 2.52, 2.87, 2.97], "Cu": [2.5, 2.53, 2.88]}, "guest_Voronoi_volume_A3": 15.9, "largest_move_of_the_host_A": 0.28, "segregation_energy_eV": 0.1}}], "lowest_form": {"segregation_energy_eV": {"r²SCAN": -0.98, "PBEsol": -0.91, "RPBE": -0.94}, "agreement": "The methods agree on the sign. In r²SCAN, PBEsol and RPBE the interface binds the guest. They span 0.07 eV, or 7% of the largest."}, "cohesion": {"method": "The cell is parted between its two materials by 13 Å of vacuum, with a dipole correction, and relaxed. The change in the work of separation is the guest's energy on the faces less that in its lowest form at the interface (Rice and Wang's measure), so a positive one strengthens it and a negative one embrittles it. This is ideal brittle parting, with no plasticity, and it matters only as far as the guest gathers there. r²SCAN relaxed 13 of the potential's forms on the faces. The two materials stay joined at the cell's second interface.", "lab_check": "This sort missed its lab check, of the sign of a guest's effect on adhesion. With the guest in the lowest form that counted on either face, r²SCAN (in some cases r²SCAN+rVV10) had the right sign in 12 of 13 cases where it lowers a measured adhesion, and in 6 of 11 where it raises one (3 of 11 before we found values on oxides' faces unsound, and stopped counting them). With the guest kept on the wire's face those were 9 of 13 and 9 of 11. Most of the measurements are loose, and a bare face can be far more reactive than a real one.", "doubts": ["The bare oxygen-rich face is far more reactive than a real one, and the lowest way of pairing its oxygens wasn't searched for.", "Some of these results are doubtful; see the notes after them."], "with_the_guest_on_the_face_of_the_wire": {"form": "in place of Al, 2.4 Å beneath the outermost plane of the face of CuAl2", "r²SCAN": {"site_without_the_guest": {"neighbours": "4 Cu at a mean 2.58 Å and 11 Al at a mean 3.00 Å", "Voronoi_volume_A3": 15.2}, "guest_to_neighbours_A": {"Al": [2.41, 2.57, 2.62, 2.74, 2.75, 2.84, 2.86], "Cu": [2.58, 2.59, 2.77, 2.83]}, "guest_Voronoi_volume_A3": 14.0, "largest_move_of_the_host_A": 0.47, "change_in_work_function_eV": 0.07, "segregation_energy_eV": -0.42}, "change_in_work_of_separation_eV_per_guest": {"r²SCAN": 0.56, "PBEsol": 0.48, "RPBE": 0.48}, "at_this_coverage": {"r²SCAN": {"J_m2": 0.08, "percent_of_the_clean_work": 1.4}}, "agreement": "The methods agree on the sign. In r²SCAN, PBEsol and RPBE it raises the work of this parting, which may not be the easiest. They span 0.08 eV, or 14% of the largest."}, "with_the_guest_on_the_face_of_the_other_material": "No value is given. That parting may be the easier one.", "notes_on_the_results": {"doubts": ["In r²SCAN, PBEsol and RPBE, on the faces, the cell without the guest is magnetic, and the guest can change its moments.", "The clean CuAl2 parts more easily within itself, so this isn't where the joint would break, and its own atoms may also gain by staying on the other face.", "So its faces are metastable, and the value of a guest that disturbs them is unsure by up to about 2.6 eV."]}}, "structure": {"about": "The lowest form at the interface, relaxed in r²SCAN, in Å, from the guest outwards. The interface is normal to z.", "cell": [[6.001, 6.001, 0.0], [-12.001, 6.001, 0.0], [0.117, 0.661, 22.618]], "atoms": "Ni 0.00 0.00 0.00; Al -0.83 -1.58 1.45; Al -1.72 1.43 0.71; Al 1.03 1.96 0.78; Al 0.44 1.11 -2.02; Al -1.56 -0.92 -1.53; Al 1.45 -1.49 -1.46; Cu 2.56 0.54 -0.41; Cu -0.08 -3.09 -0.31; Cu -0.43 3.08 -0.77; O -0.06 -1.56 2.97; Cu -3.67 0.32 -0.29; O 2.57 -1.41 2.34; Si 1.41 -1.15 3.41; Al -2.59 2.30 -1.77; Cu 2.58 0.29 -2.92; Cu -0.33 -2.80 -2.84; Al 3.71 -0.95 1.14; O -2.27 -2.63 2.03; O -1.99 2.98 1.90; O 1.18 3.39 1.98; O 1.28 0.40 3.92; Al 0.54 -0.78 -4.12; Al -1.44 1.05 -4.05; Cu -0.47 3.18 -3.07; Cu -3.51 0.21 -2.79; Al 4.12 1.86 0.98; Al 3.69 2.29 -1.73; Al -1.92 4.29 0.57; Al 4.41 -0.76 -1.59; Al 1.67 -4.53 0.97; O 4.49 0.53 2.25; Al -2.42 -1.79 -4.06; Al 1.63 2.35 -4.18; Al -4.36 -1.91 -1.75; O -2.99 1.62 3.82; O -3.69 -0.85 3.54; Si -3.57 -2.36 3.00; Si -3.13 3.02 3.06; Al 3.33 -3.82 -1.62; O 1.73 -2.14 4.68; Al -5.08 1.77 1.08; Si 1.73 1.44 5.05; Al -5.37 -1.20 0.66; Al 3.37 -1.84 -4.01; O 2.49 2.65 4.26; Si -3.24 0.25 4.63; O -1.89 -0.25 5.36; O 0.25 -4.27 3.95; O 3.19 -4.43 2.06; Al 1.60 -3.80 -4.16; Cu 2.50 0.27 -5.35; O -4.50 3.19 2.16; Al -5.62 1.24 -1.60; Cu 5.32 -2.72 -0.27; Cu -0.43 -2.75 -5.32; Si 0.70 -3.29 5.17; Al 4.60 1.21 -4.11; O 0.52 2.10 5.90; Cu -3.49 0.17 -5.25; Cu -0.43 3.22 -5.42; O -0.62 -2.61 5.78; Al -2.55 4.11 -4.15; Al -4.49 2.20 -4.01; Al -4.62 4.12 -1.78; O -3.05 4.25 4.07; O 2.76 0.66 6.01; Al 0.46 1.22 -6.52; Si 5.83 0.38 3.20; O 4.46 -3.00 3.94; Cu 5.37 -2.81 -2.80; Si -1.35 -1.33 6.44; Al 6.51 0.99 -1.75; O -6.38 1.25 2.25; Al -5.49 -0.75 -4.11; Al -1.57 -0.83 -6.72; Al 1.49 -1.68 -6.61; Si 4.35 -4.42 3.22; Al -2.35 2.05 -6.29; O -1.00 4.26 5.71; Al 7.02 -1.41 0.93; O -4.40 0.57 5.70; O 5.81 -0.84 4.25; O 6.96 0.06 2.05; O -0.33 -0.52 7.39; Si -0.25 3.25 6.74; Si 5.24 -2.13 5.05; Si -2.23 5.14 5.16; Al 3.49 2.38 -6.34; Al -7.57 0.95 0.63; Al -7.37 -0.76 -1.97; O 1.46 -4.17 6.27; Al 6.42 -0.74 -4.13; O 4.24 -1.62 6.19; Si 3.35 -0.51 6.95; Al 4.45 -0.86 -6.29; O -2.62 -1.98 7.18; Cu 5.50 -2.83 -5.21; Al 0.37 -4.84 -6.47; O 2.17 -1.33 7.69; Al 3.39 -3.64 -6.42; Al -4.56 -1.70 -6.55; O -1.36 2.57 7.72; Cu 2.60 0.58 -7.82; Cu 2.47 -5.80 -5.50; Cu -0.49 -2.87 -7.86; O -5.59 2.96 5.70; Si -5.07 1.73 6.62; Si 0.86 -0.78 8.48; Al -5.48 1.19 -6.51; Cu 8.58 -0.17 -0.56; Al -4.39 4.00 -6.24; Al -7.49 1.13 -4.12; Cu -3.54 0.26 -7.86; O 0.79 4.12 7.62; Cu -1.36 1.33 -8.55; Al 0.46 -0.31 -8.80; O -7.75 0.45 4.37; O -3.97 2.33 7.65; Cu 8.49 0.15 -2.98; O -3.21 5.56 6.37; O 4.33 0.30 7.94; Cu 0.84 2.48 -8.76; Si 2.13 -5.25 7.25; Cu -3.09 -2.36 -8.38; O 1.37 0.56 9.17; Si -3.75 -1.84 8.32; Si -2.73 2.76 8.57; Al -3.51 2.76 -8.38; O -3.42 -0.43 9.06; O 0.24 -1.80 9.54; O -6.27 1.00 7.41; Al -7.41 -0.76 -6.35; Cu 5.49 -2.81 -7.67; O 3.27 -4.53 8.16; Al 1.27 -2.82 -9.57; Al 4.90 -0.45 -8.80; O 2.38 2.97 9.37; Al -1.28 3.74 -9.36; Cu 2.66 -0.84 -9.81; Al -1.50 -1.67 -9.99; Cu -3.22 5.20 -8.21; Cu 0.91 -5.22 -8.81; O -2.85 4.27 9.11; Si 1.62 1.79 10.19; O -2.74 1.89 9.99; Si 5.56 0.31 8.96; Al 3.89 -2.95 -9.43; Al 3.34 1.76 -9.97; O 6.97 0.12 8.17; Al -4.90 -0.97 -9.54; Cu -5.32 1.62 -9.26; O 0.19 2.25 10.69; Si -3.20 0.34 10.46; Si -0.09 -3.00 10.58; Al -1.39 1.45 -11.06; Al -7.23 0.47 -8.61; O 5.55 1.70 9.74; Si -7.20 1.32 8.70; O 5.32 -0.86 10.03; O -1.91 -0.48 -11.31; O 2.53 0.78 -11.23; O -1.50 -3.22 -11.09; O -6.52 2.64 9.32; O 1.04 -3.83 -11.05; O -1.74 3.37 -11.15; Cu 2.89 -5.14 -10.21; Si -2.30 5.09 10.40; O -4.56 -0.54 -11.22; Si 5.46 -2.36 10.60; O -7.21 0.14 9.82; O 4.08 -3.45 -11.13; Al 7.28 -1.51 -10.16; O -5.34 3.04 -11.07; O 8.50 -0.14 11.17"}, "notes_on_the_results": {"doubts": ["A form that counts at the interface moves three or more of the host's atoms by over 0.6 Å in this narrow cell, so its energy may depend on the coverage. "]}, "run_times": ["relaxations with the learned potential PET-MAD, which propose the guest's sites, 3 runs (96 to 175 atoms): 108 to 1,229 s each on 16 vCPUs (AMD EPYC).", "r²SCAN relaxation, 11 runs (96 to 175 atoms): 90 to 881 s each on 8 vCPUs (AMD EPYC, Intel Xeon).", "r²SCAN single point, with a search for lower electronic states, in the DFT code (96 atoms): 303 s on 8 vCPUs (AMD EPYC).", "r²SCAN single point, with a search for lower electronic states, in the DFT code (96 atoms): 272 s on 16 vCPUs (Intel Xeon 6975P-C).", "PBEsol stresses of the perfect crystal, for its lattice, in the DFT code (6 atoms): 51 s on 16 vCPUs (AMD EPYC).", "PBEsol single point, with a search for lower electronic states, in the DFT code, 2 runs (96 atoms): 140 to 200 s each on 8 vCPUs (AMD EPYC).", "RPBE stresses of the perfect crystal, for its lattice, in the DFT code (6 atoms): 49 s on 16 vCPUs (AMD EPYC).", "RPBE single point, with a search for lower electronic states, in the DFT code, 2 runs (96 atoms): 136 to 189 s each on 8 vCPUs (AMD EPYC).", "r²SCAN relaxation, 8 runs (175 atoms): 243 to 1,294 s each on 16 vCPUs (AMD EPYC, Intel Xeon, Intel Xeon 6975P-C).", "r²SCAN single point, with a search for lower electronic states, in the DFT code, 12 runs (175 atoms): 30 to 117 s each on one H100.", "PBEsol single point, with a search for lower electronic states, in the DFT code, 3 runs (175 atoms): 24 to 65 s each on one H100.", "PBEsol single point, with a search for lower electronic states, in the DFT code, 2 runs (175 atoms): 20 to 58 s each on one H200.", "RPBE single point, with a search for lower electronic states, in the DFT code, 4 runs (175 atoms): 26 to 64 s each on one H100.", "r²SCAN relaxation (175 atoms): 36 s on one H200.", "r²SCAN relaxation, 20 runs (175 atoms): 34 to 53 s each on one H100.", "RPBE single point, with a search for lower electronic states, in the DFT code (175 atoms): 57 s on one H200."]}